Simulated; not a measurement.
{"formula": "BaLaB12", "space_group": "Fm-3m", "property": "orbital make-up of the electronic states", "method": {"name": "r²SCAN, with Löwdin's projections of the states", "program": "our DFT code", "known_error": "In our tests on 61 crystals, our DFT code and VASP agreed within 0.05 eV on a centre and 1 point on a share nine times in ten, but another choice of orbitals often changes a share by 10 to 60% of itself, and typically moves a centre by 0.1 eV, or by 0.3 for an early metal's d and 0.7 for a metal's p."}, "notes": ["Our DFT code projects the states on free atoms' orbitals, made orthogonal by Löwdin's method, and our own script averages over energy, so counts and shares are approximate.", "A shell's centre is the mean energy of the middle 80% of its filled states, over all its element's atoms, and its marks are the means around their 10% and 90% points. Its count includes its share of the bonds, so a formally empty shell has one too.", "Energies are from the Fermi level, and states are counted down to −12 eV, or −17 for Ba 5p, La 5d and B 2p. A shell may have gaps between its marks, so its centre is a mean and needn't be a level. Weight in a distant band can pull a mark far out, and the centre too.", "Densities of states are of both spins, and are converged to about 5%, except beside narrow peaks and in dips. Those at the Fermi level are averaged over about 0.1 eV, so beside a steep edge they take in its tail.", "The rest of the states lies in shells that aren't named, such as most elements' outer s, or in no orbital, as between the atoms. Most metals' empty p shells aren't projected on, so their neighbours' counts and shares take in part of that weight.", "The empty d shell of Ba is projected on for the shares, and not for the counts.", "The d shells of Ba and La are wide enough to take in part of the neighbours' states, so their weight in the filled states and at the Fermi level can be too high.", "The f shell of La is empty in the free atom, so its count is mixed in from other states, and its weight in the filled states and at the Fermi level depends much on the projection.", "These states are calculated without spin–orbit coupling, which would split Ba 5p."], "values": {"filled_shells": {"Ba 5p": {"electrons_per_atom": 5.9, "centre_eV": -12.99, "lower_mark_eV": -13.6, "upper_mark_eV": -8.4}, "La 5d": {"electrons_per_atom": 1.6, "centre_eV": -4.48, "lower_mark_eV": -10.1, "upper_mark_eV": -0.5}, "La 4f": {"electrons_per_atom": 0.2, "centre_eV": -2.78, "lower_mark_eV": -6.5, "upper_mark_eV": -0.3}, "B 2p": {"electrons_per_atom": 2.5, "centre_eV": -5.27, "lower_mark_eV": -11.8, "upper_mark_eV": -2.4}}, "states_at_the_fermi_level_per_eV_per_atom": 0.073, "mean_states_per_eV_per_atom_in_ranges_from_the_fermi_level": {"−1.5 to 0 eV": 0.056, "−0.3 to 0 eV": 0.077, "0 to 0.3 eV": 0.081, "0 to 1.5 eV": 0.17}, "shares_at_the_fermi_level_percent": {"B 2p": 48, "La 5d": 30, "Ba 5d": 10, "La 4f": 9, "the rest": 3}, "states_at_the_fermi_level_per_eV_per_atom_of_its_element": {"Ba 5d": 0.11, "La 5d": 0.3, "La 4f": 0.091, "B 2p": 0.041}}, "structure": {"cell": {"a": 8.408}, "sites": [["Ba", "4a", 0, 0, 0], ["La", "4b", 0.5, 0.5, 0.5], ["B", "48g", 0.1012, 0.25, 0.25]], "relaxed_in": "r²SCAN", "starting_structure": "a calculated one from the Alexandria database"}, "ground_state": {"method": "r²SCAN", "program": "our DFT code", "energy_above_hull_meV_per_atom": 1, "magnetic_order": "none"}, "notes_on_the_results": {"notes": ["Within 1.5 eV of the Fermi level the density of states, per eV and atom and averaged over about 0.1 eV, is highest (0.52) at the upper end of that range. Within 1.5 eV of the Fermi level it is lowest (0.033) at −1.10 eV."]}, "run_times": {"this_property": ["Our DFT code, r²SCAN single point with density of states, 2 runs (14 atoms, 8×8×8 k-mesh, 14×14×14 k-mesh for the density of states): 8 to 9 s each on 16 vCPUs (AMD EPYC).", "Of these, the runs added for the analysis of the shells (methods run: r²SCAN) used 2.4 vCPU-minutes.", "Of these, the runs added for the analysis of the Fermi level (methods run: r²SCAN) used 2.1 vCPU-minutes.", "A calculation may also rest on runs that weren't added for it."]}}